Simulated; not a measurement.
{"formula": "Au5Cd8", "space_group": "I-43m", "property": "orbital make-up of the electronic states", "method": {"name": "r²SCAN, with Löwdin's projections of the states", "program": "our DFT code", "known_error": "In our tests on 61 crystals, our DFT code and VASP agreed within 0.05 eV on a centre and 1 point on a share nine times in ten, but another choice of orbitals often changes a share by 10 to 60% of itself, and typically moves a centre by 0.1 eV, or by 0.3 for an early metal's d and 0.7 for a metal's p."}, "notes": ["Our DFT code projects the states on free atoms' orbitals, made orthogonal by Löwdin's method, and our own script averages over energy, so counts and shares are approximate.", "A shell's centre is the mean energy of the middle 80% of its filled states, over all its element's atoms, and its marks are the means around their 10% and 90% points. Its count includes its share of the bonds, so a formally empty shell has one too.", "In our tests against measurement (in arXiv:1505.05245 and arXiv:2007.11150), r²SCAN put the d states of Zn and Cd 1.6 to 3.2 eV too high.", "Energies are from the Fermi level, and states are counted down to −12 eV, or −17 for Cd 4d. A shell may have gaps between its marks, so its centre is a mean and needn't be a level. Weight in a distant band can pull a mark far out, and the centre too.", "Densities of states are of both spins, and are converged to about 5%, except beside narrow peaks and in dips. Those at the Fermi level are averaged over about 0.1 eV, so beside a steep edge they take in its tail.", "These states are calculated without spin–orbit coupling, which would split Au 5d."], "caution": "Some of these results are doubtful; see the notes after them.", "structure": {"cell": {"a": 10.001}, "sites": [["Au", "8c", 0.1763, 0.1763, 0.1763], ["Au", "12e", 0.3586, 0, 0], ["Cd", "8c", 0.3914, 0.3914, 0.3914], ["Cd", "24g", 0.1868, 0.1868, 0.4642]], "relaxed_in": "r²SCAN", "starting_structure": "a calculated one from the Materials Project"}, "values": {"filled_shells": {"Au 5d": {"electrons_per_atom": 9.8, "centre_eV": -4.84, "lower_mark_eV": -6.1, "upper_mark_eV": -3.6}, "Cd 4d": {"electrons_per_atom": 10.0, "centre_eV": -9.55, "lower_mark_eV": -10.1, "upper_mark_eV": -8.9}}, "states_at_the_fermi_level_per_eV_per_atom": 0.14, "mean_states_per_eV_per_atom_in_ranges_from_the_fermi_level": {"−1.5 to 0 eV": 0.29, "−0.3 to 0 eV": 0.21, "0 to 0.3 eV": 0.14, "0 to 1.5 eV": 0.26}, "shares_at_the_fermi_level_percent": {"Au 5d": 7, "Cd 4d": 1, "the rest": 92}, "states_at_the_fermi_level_per_eV_per_atom_of_its_element": {"Au 5d": 0.026, "Cd 4d": 0.002}}, "ground_state": {"method": "r²SCAN", "program": "our DFT code", "energy_above_hull_meV_per_atom": 48, "magnetic_order": "none"}, "notes_on_the_results": {"notes": ["Within 1.5 eV of the Fermi level the density of states, per eV and atom and averaged over about 0.1 eV, is highest (0.41) at +1.40 eV. Within 1.5 eV of the Fermi level it is lowest (0.11) at +0.35 eV.", "The rest of the states lies in shells that aren't named, such as most elements' outer s, or in no orbital, as between the atoms. At the Fermi level it is so large that the named shells are a poor description. Most metals' empty p shells aren't projected on, so their neighbours' counts and shares take in part of that weight."]}, "run_times": {"this_property": ["Our DFT code, r²SCAN single point with density of states (26 atoms, 5×5×5 k-mesh, 10×10×10 k-mesh for the density of states): 2.3 min on 16 vCPUs (Intel Xeon)."]}}